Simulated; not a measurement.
{"formula": "PbO2", "space_group": "P4_2/mnm", "property": "relaxed structure and ground state", "method": {"name": "r²SCAN", "program": "VASP 6.6.1", "in_general": "The crystal is relaxed with density functional theory in VASP, a plane-wave PAW code, using r²SCAN, a meta-GGA functional, with spin. DFT starts from a learned potential's guess (PET-MAD or PET-OMat) where that lies near the starting structure, and from the starting structure too where the guess goes far. A few collinear magnetic orders are tried wherever a moment survives, and the relaxation keeps the starting symmetry unless such an order lowers it. All this is at 0 K, for perfectly ordered crystals, without zero-point energy, spin–orbit coupling, a Hubbard U or long-range dispersion forces. VASP gives the energies, forces and stresses, and our own optimiser moves the atoms and the cell, with the stress corrected for the finite cutoff."}, "values": {"volume_Å3_per_atom": 14.16, "density_g_per_cm3": 9.35, "formation_energy_eV_per_atom": -0.95, "cohesive_energy_eV_per_atom": 3.76, "band_gap_eV": 0.0, "magnetic_order": "none"}, "structure": {"cell": {"a": 4.993, "c": 3.407}, "sites": [["Pb", "2a", 0, 0, 0], ["O", "4f", 0.3074, 0.3074, 0]], "relaxed_in": "r²SCAN", "starting_structure": "a measured one from the Crystallography Open Database", "before_relaxation": {"space_group": "P4_2/mnm", "cell": {"a": 4.958, "c": 3.388}, "sites": [["Pb", "2a", 0, 0, 0], ["O", "4f", 0.3072, 0.3072, 0]]}}, "measured": ["Measured at an unlisted temperature: a = 4.958 Å and c = 3.388 Å (Bolzan et al., Acta Crystallographica B, 1997; COD 9014175). The relaxed volume is 2.0% larger. In the measured cell, the relaxed fractional coordinates put every atom within 0.01 Å of its measured place."], "notes_on_the_results": {"notes": ["Relaxed PbO₂: space group P4_2/mnm, 6 atoms in the primitive cell, 14.16 Å³ per atom, 9.35 g/cm³", "Neighbours: Pb has 6 O (2 at 2.17 and 4 at 2.18 Å) [PbO₆ octahedron, angles 77 to 103°]. O has 3 Pb (1 at 2.17 and 2 at 2.18 Å). The shortest Pb–Pb distance is 3.41 Å.", "Formation energy: −0.950 eV per atom, from fcc Pb (space group Fm-3m) and O₂ molecules.", "Cohesive energy: 3.76 eV per atom, from free atoms. The elements' own are Pb 2.81, O 2.81. These all leave out spin–orbit coupling, which usually lowers a free atom's energy more than a bound one's, and so would probably lower the crystal's cohesive energy by up to about 0.48 eV per atom.", "Magnetism: no moments survive from a start with parallel spins.", "Band gap (r²SCAN): none, or under 0.05 eV, as the valence and conduction bands touch or nearly do. The density of states at the Fermi level, averaged over about 0.1 eV, is 0.04 per eV per atom."]}, "run_times": {"this_calculation": ["VASP, r²SCAN single point, 2 runs (6 atoms): 33 s (216 k-points) and 57 s (54 k-points, spin-polarised, light settings) on 4 vCPUs.", "The learned potential PET-OMat, finite-difference Hessian to precondition DFT's relaxation (6 atoms): 8 s on 4 vCPUs (AMD EPYC).", "VASP, r²SCAN relaxation (6 atoms, 175 k-points, 2 steps): 56 s on 4 vCPUs (Intel Xeon).", "VASP, r²SCAN single point with band energies (6 atoms, 216 k-points, bands at 615 k-points): 6.5 min on 4 vCPUs (Intel Xeon).", "Together these used 36 vCPU-minutes."]}}